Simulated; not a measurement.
{"property": "core-level binding energies and their shifts (XPS)", "surface": "fluorinated monoclinic HfO₂(001), with 7.6 bridging F per nm²", "species": "HCOOH (formic acid), adsorbed whole. 1 of its O is bonded to 1 Hf of the surface. It donates 1 hydrogen bond.", "structure_from": "r²SCAN+rVV10 in our DFT code relaxed it, after a search with a learned potential. It's the lowest structure found in which the adsorbate stays whole, and its reactions, which may lead lower, weren't searched for. In that functional it lies at -1.58 eV from the clean slab and the free adsorbate.", "series": ["Core levels after adsorption of HCOOH on monoclinic HfO₂(001), changing how the surface is ended"], "slab": "The slab was cut from the bulk crystal, with 4 trilayers, of which the lowest is held. Water was split on it, at places that were sought with the learned potential PET-MAD and ranked in r²SCAN+rVV10, and each OH was then replaced by F. Its back has the same ending, which is held too. Here its cell has 16 F, 58 O, 32 Hf, C and 2 H in all, on 1.06 nm², which makes 0.95 of the added species per nm². A form in which half of the F have changed places with O is lower by about 0.01 eV for each F. The clean face is metastable, as a rearranged form of a slab of 104 atoms lies about 0.2 eV lower in r²SCAN+rVV10.", "definition": "A binding energy is the energy that takes one electron out of that atom's core shell, with the other electrons relaxed and the nuclei held, as in the main line of an X-ray photoelectron spectrum (XPS). It counts from the clean face's vacuum level, with the substrate's own lines held where they are on the clean face, as spectra are aligned in practice. A measured spectrum counts from the sample's Fermi level, and so lies several eV lower, so it's the distances between the lines here, the substrate's included, that compare with one. A shift is this line less the other, so that a positive one is a higher binding energy. Its initial-state part is the change in the depth of the shell's Kohn–Sham level without a hole, and its final-state part is the rest, which is negative where the hole is better screened. Satellites, multiplets and vibrations are left out.", "method": "Plane-wave PAW DFT in VASP 6.6.1, in r²SCAN, HSE06 and PBEsol, all on that one structure, with a cutoff of 450 eV, real-space projectors, Gaussian smearing of 0.05 eV, the Γ point, and the Coulomb kernel cut off across the vacuum. The PAW files are F, O, Hf_sv_GW, C and H. Each energy is the difference of two self-consistent total energies, with and without the hole (ΔSCF). The hole is spherical and has no spin, and the rest of the core is frozen. The runs have no spin. The electron leaves the slab. Our own classical correction turns the thin slab, with a hole in every cell, into a thick solid with one hole. It treats the hole as a charge in a layered dielectric (after Komsa and Pasquarello, Phys. Rev. Lett. 110, 095505, 2013), whose permittivity is the slab's own answer to a field in r²SCAN. With a hole the bands' fillings are held, with few or no empty bands, so VASP's warnings of too few bands and of their order are expected. The energy is minimised until a step gains under 3 meV, or for at most 16 steps (twice, if those still gain over 30), in PBEsol from the ground state's orbitals, and then in each other functional from the last one's. That aims at the state which grows out of the ground state, though where the hole pulls an empty level down, electrons can drift into it. Charges are Bader's, from critic2, and count the hole's own. They're only a rough guide to a shift, since a hole makes its atom's basin swell, and the border between two atoms of one element moves easily. So a species' gain of Bader electrons overstates what the hole draws from the slab, most of all where its atom is bonded to the surface. A bond here is a distance within about 0.4 Å of the sum of two covalent radii.", "scale": "The calculation gives only differences, so each functional is made to match one measured line of each element, which no shift depends on: O 1s at 539.9 eV in H2O gas (as given by Ozaki et al., 2016); C 1s at 290.84 eV in CH4 gas (as given by Wang and Chong, 2025); Hf 4f7/2 at 14.2 eV from the Fermi level in hafnium (as given by the X-Ray Data Booklet), with HSE06 made to match r²SCAN on HfCl4 gas instead. ", "known_errors": "Our lab check was on OH, water and small molecules on oxides, half of them on TiO₂. r²SCAN missed 14 measured shifts between two lines of one element in one sample by 0.30 eV on average, or 11% of their mean size (HSE06 by 0.31 eV and PBEsol by 0.29 eV), and by 1.1 at most, and had the right sign in 14 of the 14 of 0.2 eV or more. It missed 4 distances between lines of unlike elements by 0.34 eV on average, or 0.16% (HSE06 by 0.26 eV and PBEsol by 0.53 eV), and by 0.5 at most. That met our own marks. It had no case like this one, with such a species on this sort of substrate, so these values' errors may be larger. A transition metal's own line in a compound is less sure: r²SCAN missed 6 measured shifts of Ti, Cr, Fe and Co between gases by 0.45 eV on average, or 18% (HSE06 by 0.30 eV). The scale of Hf is set in a metallic crystal, and carries over to other materials less well. On such scales r²SCAN's binding energies of gases were off from measurements by -0.1 to +0.1 eV for Sn, -1.2 to -0.3 eV for Ti, -1.1 to -0.3 eV for Cr, +0.3 to +0.4 eV for Fe and +0.2 to +0.9 eV for Co (at most 0.3%), and no other element was tested. A distance between such a line and another element's has that error too, and shifts between like compounds should be surer. On the molecules by which we chose the PAW files, r²SCAN's shifts differed on average from those of all-electron PySCF, whose whole core relaxes, by 0.03 eV for O (2%; 8 molecules; 0.05 eV in the final-state part alone), 0.05 eV for C (1%; 10 molecules; 0.03 eV in the final-state part alone) and 0.04 eV for Hf (2%; 3 molecules; 0.25 eV in the final-state part alone). In tests on a few insulators and semiconductors, a line moved by 0.03 eV on average and 0.16 at most with the holes twice as far apart, at the same coverage (21 holes, in PBEsol); by 0.03 eV on average and 0.10 at most with a thicker slab (9 holes, in PBEsol); by 0.01 eV on average and 0.08 at most with a finer k-mesh (15 holes, in PBEsol); by 0.03 eV on average and 0.13 at most with a cutoff of 600 eV and exact projectors (9 holes, in r²SCAN). Between our thin slabs of one compound, the distance of the substrate's own lines from each other varies by up to about 0.4 eV (0.7 in SrTiO₃). No shift of a surface species from a free molecule was checked against measurements, and such a one also has the error of the face's vacuum level. The lines are for this coverage, and include the field of the species in the other cells. In three PBEsol tests outside metals, a quarter of the coverage moved a line by 0.14 to 0.37 eV, or 14 to 27% of the species' change to the vacuum level. A line also depends on its structure: bonds 0.02 Å shorter moved one molecule's Hf 4f by 0.22 eV.", "substrate": {"about": "Its own lines are of a hole on one atom near the clean slab's middle, which is only 5 Å under its outermost atoms, moved by their initial-state shifts to the mean of that element's atoms there.", "binding_energy_eV": {"Hf 4f7/2": {"r²SCAN": 22.56, "HSE06": 22.59, "PBEsol": 22.15}, "O 1s": {"r²SCAN": 536.44, "HSE06": 536.48, "PBEsol": 536.52}}, "standard_deviation_of_those_atoms'_levels_in_r²SCAN_eV": {"Hf": 0.04, "O": 0.17}, "electronic_permittivity_in_the_slab's_middle_in_r²SCAN": 4.3, "change_of_the_vacuum_level_from_the_clean_face's_in_r²SCAN_eV": -0.51}, "lines": [{"line": "O 1s", "atom": "O1", "which_is": "O in HCOOH, bonded to C, and to Hf of the surface", "atoms_like_it_with_itself": 1, "bond_lengths_ang": {"C": [1.25], "surface Hf": [2.2]}, "height_over_the_clean_face's_outermost_heavy_atom_ang": 1.0, "binding_energy_eV": {"r²SCAN": 538.68, "HSE06": 538.69, "PBEsol": 538.68}, "shifts": [{"from": "the substrate's own line", "eV": {"r²SCAN": 2.25, "HSE06": 2.21, "PBEsol": 2.16}, "initial-state_part_in_r²SCAN_eV": 0.76, "final-state_part_in_r²SCAN_eV": 1.49}, {"from": "free HCOOH's O bonded to C", "eV": {"r²SCAN": -0.2, "HSE06": -0.18, "PBEsol": -0.28}, "initial-state_part_in_r²SCAN_eV": 1.49, "final-state_part_in_r²SCAN_eV": -1.69}], "in_r²SCAN": {"bader_charge_without_and_with_the_hole_e": [-1.23, -0.7], "species'_gain_of_bader_electrons_with_the_hole": 0.16, "correction_for_the_hole's_images_already_included_eV": 3.31}}, {"line": "C 1s", "atom": "C2", "which_is": "C in HCOOH, bonded to H and 2 O", "atoms_like_it_with_itself": 1, "bond_lengths_ang": {"H": [1.09], "O": [1.25, 1.27]}, "height_over_the_clean_face's_outermost_heavy_atom_ang": 2.0, "rerun": "So r²SCAN and HSE06 were run again from r²SCAN's own ground state, which stops sooner, with less of that transfer, and those are the values here. Where a transfer is real, the first value may be the better one. PBEsol's correction for the images takes the new dipole too. At first r²SCAN gave 295.14 eV.", "doubt": "Its energy was slow to settle, probably as electrons drifted into a level that the hole pulls down. So every functional's value may include some or all of that transfer, and a measured line may be split, or lie higher. ", "binding_energy_eV": {"r²SCAN": 295.32, "HSE06": 295.61, "PBEsol": 295.04}, "shifts": [{"from": "free HCOOH's C bonded to H and 2 O", "eV": {"r²SCAN": -0.4, "HSE06": -0.3, "PBEsol": -0.55}, "initial-state_part_in_r²SCAN_eV": 1.29, "final-state_part_in_r²SCAN_eV": -1.69}], "in_r²SCAN": {"bader_charge_without_and_with_the_hole_e": [1.68, 0.56], "species'_gain_of_bader_electrons_with_the_hole": 0.22, "correction_for_the_hole's_images_already_included_eV": 3.38}}, {"line": "O 1s", "atom": "O3", "which_is": "O in HCOOH, bonded to H and C", "atoms_like_it_with_itself": 1, "bond_lengths_ang": {"H": [1.08], "C": [1.27]}, "hydrogen_bonds": ["donated to O, 1.39 Å from the H"], "height_over_the_clean_face's_outermost_heavy_atom_ang": 2.1, "binding_energy_eV": {"r²SCAN": 539.33, "HSE06": 539.35, "PBEsol": 539.29}, "shifts": [{"from": "the substrate's own line", "eV": {"r²SCAN": 2.89, "HSE06": 2.87, "PBEsol": 2.77}, "initial-state_part_in_r²SCAN_eV": 1.26, "final-state_part_in_r²SCAN_eV": 1.63}, {"from": "free HCOOH's O bonded to H and C", "eV": {"r²SCAN": -1.42, "HSE06": -1.4, "PBEsol": -1.48}, "initial-state_part_in_r²SCAN_eV": 0.37, "final-state_part_in_r²SCAN_eV": -1.79}], "in_r²SCAN": {"bader_charge_without_and_with_the_hole_e": [-1.22, -0.69], "species'_gain_of_bader_electrons_with_the_hole": 0.17, "correction_for_the_hole's_images_already_included_eV": 3.38}}, {"line": "Hf 4f7/2", "atom": "Hf4", "which_is": "surface Hf bonded to 4 O and 2 F, and to O of the species", "atoms_like_it_with_itself": 1, "bond_lengths_ang": {"O": [2.0, 2.04, 2.15, 2.25], "F": [2.1, 2.13], "species O": [2.2]}, "height_over_the_clean_face's_outermost_heavy_atom_ang": -1.0, "binding_energy_eV": {"r²SCAN": 22.9, "HSE06": 22.95, "PBEsol": 22.48}, "shifts": [{"from": "the substrate's own line", "eV": {"r²SCAN": 0.34, "HSE06": 0.36, "PBEsol": 0.33}, "initial-state_part_in_r²SCAN_eV": 0.04, "final-state_part_in_r²SCAN_eV": 0.3}], "in_r²SCAN": {"bader_charge_without_and_with_the_hole_e": [2.7, 2.87], "correction_for_the_hole's_images_already_included_eV": 2.91}}], "agreement_of_the_functionals": {"shifts_whose_sign_they_agree_on": 6, "shifts_whose_sign_they_disagree_on": 0, "their_mean_span": "0.11 eV, or 9% of the shifts' mean size"}, "clean_face's_top_atoms'_binding_energies_in_r²SCAN_eV": ["Hf bonded to 4 O and 2 F, 1.1 Å deep: 22.73", "O bonded to 2 Hf, 0.2 Å deep: 535.68", "Hf bonded to 5 O and 2 F, 1.4 Å deep: 22.87", "O bonded to 3 Hf, 1.7 Å deep: 536.38", "O bonded to 4 Hf, 2.5 Å deep: 536.84"], "structure": {"about": "In Å, with z along the outward normal. The atoms with lines are numbered, and the rest of the species and the slab's nearest atoms follow.", "cell_ang": [[10.179, 0.0, 0.0], [0.0, 10.368, 0.0], [0.0, 0.0, 24.0]], "atoms": ["O1 0.00 0.00 0.00", "C2 -0.49 0.47 1.05", "O3 -1.68 0.91 1.17", "Hf4 -0.91 -0.45 -1.95", "H -2.12 0.84 0.20", "H 0.14 0.52 1.94", "O -2.38 0.66 -1.15", "O 0.39 0.93 -2.69", "F -1.95 -1.94 -0.90", "F 0.72 -1.79 -1.68", "O -1.46 -1.96 -3.37", "O -1.95 0.57 -3.67", "F -1.91 3.20 -0.98", "Hf -3.03 2.06 -2.40", "O 2.94 0.70 -1.17", "Hf -2.97 -3.14 -2.32", "Hf -0.36 1.66 -4.61", "Hf -2.58 -0.96 -5.03"]}, "run_times": ["the ground state of a slab in VASP, in PBEsol and then r²SCAN and then HSE06, with its answer to a field (109 atoms): 2,332 s on 16 vCPUs (AMD EPYC).", "a core hole of a slab in VASP, in PBEsol and then r²SCAN and then HSE06, 4 runs (109 atoms): 1,540 to 2,139 s each on 16 vCPUs (AMD EPYC, Intel Xeon).", "a core hole of a slab in VASP, in r²SCAN and then HSE06 (109 atoms): 1,875 s on 16 vCPUs (AMD EPYC)."]}